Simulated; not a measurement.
{"formula": "La2TiPdAs2O2", "space_group": "P-4m2", "property": "effective masses", "method": {"name": "r²SCAN without spin–orbit coupling or phonons, as the bare bands' conductivity masses, averaged over each edge's carriers at 300 K", "program": "The DFT code and BoltzTraP2 26.3.1"}, "notes": ["A carrier's mass is the harmonic mean over directions.", "The distance to the next band is the least at one k-point, among the states within 0.1 eV of the edge.", "Values are capped at 50 mₑ. A heavier mass is only rough, and the interpolation's noise can make it far too light.", "Coordinates of k are in the reciprocal axes of the conventional cell."], "caution": "Some of these results are doubtful; see the notes after them.", "values": {"electron_mass_mₑ": 3.7, "electron_masses_by_direction_mₑ": {"in the ab plane": 2.5, "along c": 42}, "electron_density_of_states_mass_mₑ": 10, "effective_density_of_conduction_states_at_300_K_per_cm3": 8.2e+20, "conduction_bottom_at": "near k = (0.36, 0.36, 0)", "distance_to_the_next_conduction_band_eV": 0.0, "hole_mass_mₑ": 0.76, "hole_masses_by_direction_mₑ": {"in the ab plane": 0.51, "along c": "over 50"}, "hole_density_of_states_mass_mₑ": 2.7, "effective_density_of_valence_states_at_300_K_per_cm3": 1.1e+20, "valence_top_at": "Γ", "distance_to_the_next_valence_band_eV": 0.0}, "structure": {"cell": {"a": 4.114, "c": 9.058}, "sites": [["La", "2g", 0, 0.5, 0.3671], ["Ti", "1a", 0, 0, 0], ["Pd", "1b", 0.5, 0.5, 0], ["As", "2g", 0, 0.5, 0.8351], ["O", "1c", 0.5, 0.5, 0.5], ["O", "1d", 0, 0, 0.5]], "relaxed_in": "r²SCAN", "starting_structure": "a calculated one from the Open Quantum Materials Database"}, "ground_state": {"method": "r²SCAN", "program": "dft", "energy_above_hull_meV_per_atom": 0, "magnetic_order": "none"}, "notes_on_the_results": {"notes": ["Holes, whose edge lies at Γ: 0.51 mₑ in the ab plane and 97 along c, with a harmonic mean of 0.76. Their density-of-states mass, with all bands and valleys, is 2.72 mₑ. Two bands meet at the edge, to within 5 meV.", "HSE06 puts the conduction bottom near k = (0.43, 0.43, 0), so the electrons' masses may differ from these.", "The gap of these bands, 0.28 eV, is well under HSE06's with spin–orbit coupling, 0.60, so their edges may be other states than the real ones, or have other shapes.", "The remaining notes are on the crystal's structure and ground state.", "In r²SCAN, a gap as narrow as this crystal's is often half the real one, or less."], "on_the_method": {"known_error": "We have no test on bands as narrow as its electrons', whose masses depend strongly on the functional, and whose real carriers often hop as small polarons."}}, "run_times": {"this_property": ["r²SCAN single point with band energies, 2 runs (8 atoms, 144 k-points): 10 s (bands at 2 k-points) and 18 s (bands at 50 k-points) on 4 vCPUs (AMD EPYC).", "r²SCAN single point with band energies, 5 runs (8 atoms, 144 k-points): from 12 s (bands at 246 k-points) to 21 s (bands at 320 k-points) on 16 vCPUs (AMD EPYC), summing to 77 s.", "BoltzTraP2, band interpolation and Boltzmann transport (8 atoms, 5 bands, 732 irreducible k-points): 38 s on 4 vCPUs (AMD EPYC).", "Together these used 25 vCPU-minutes."]}}